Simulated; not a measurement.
{"material": "amorphous Al₅₁Si₄₉ oxide", "nominal_atomic_percent": {"Al": 18.58, "O": 63.57, "Si": 17.85}, "how_its_cells_were_made": "The learned potential PET-MAD-S 1.6 cooled 6 melts of about 97 atoms (starting temperature 3500 to 4400 K) at 77 to 96 K/ps, with its pressure corrected to DFT's, to 45% of their starting temperature, and then to 300 K in a few ps. VASP, in r²SCAN+rVV10 without spin, then relaxed each glass's atoms and volume at 0 K. Springs kept the hot anions from pairing. So fast a quench leaves more disorder than a real glass has, and the composition may really crystallise or unmix.", "cell": "Number 5 of 6. One cell's values scatter about the glass's.", "atoms_in_the_cell": {"Al": 18, "O": 61, "Si": 17}, "structure": {"method": "A learned potential's quench, last relaxed in r²SCAN+rVV10 by our DFT code.", "cubic_cell_side_angstrom": 10.762, "positions_angstrom": {"Al": [[9.64, 3.31, 9.32], [6.82, 8.94, 9.59], [7.59, 10.72, 4.05], [10.61, 0.3, 0.88], [7.67, 10.11, 1.05], [9.1, 0.53, 8.97], [6.3, 1.72, 7.67], [6.89, 3.1, 4.75], [2.09, 5.02, 2.82], [4.81, 1.05, 1.37], [0.45, 6.82, 7.9], [2.0, 4.25, 5.35], [2.15, 4.78, 10.05], [7.5, 9.95, 6.63], [0.96, 9.86, 8.7], [3.79, 7.15, 1.22], [6.43, 7.97, 2.24], [2.77, 7.68, 9.42]], "O": [[3.01, 5.48, 5.96], [3.6, 8.61, 10.73], [0.62, 1.82, 1.2], [7.19, 6.78, 3.28], [10.69, 0.0, 9.87], [5.6, 2.41, 9.06], [1.75, 5.53, 8.34], [4.85, 10.69, 2.68], [7.73, 0.56, 7.71], [0.69, 3.6, 9.81], [6.97, 7.06, 9.39], [2.45, 9.45, 2.81], [7.75, 4.62, 4.93], [8.9, 0.73, 1.37], [5.49, 6.62, 0.95], [4.31, 4.53, 7.92], [8.8, 10.06, 5.37], [7.54, 8.55, 7.66], [9.61, 3.92, 6.34], [1.46, 4.4, 1.3], [10.26, 1.41, 5.59], [7.9, 5.72, 0.56], [9.06, 4.99, 2.8], [6.35, 10.31, 5.29], [10.1, 2.04, 8.1], [9.53, 6.85, 8.34], [3.85, 0.53, 0.06], [6.55, 0.88, 0.82], [3.72, 7.16, 8.04], [4.72, 8.2, 2.67], [7.51, 3.22, 1.45], [3.95, 9.72, 4.94], [8.19, 10.04, 9.98], [1.29, 3.12, 6.43], [10.65, 10.15, 7.28], [3.42, 3.62, 10.14], [7.5, 9.56, 2.75], [7.02, 3.04, 6.61], [2.77, 6.34, 10.6], [5.4, 3.72, 4.19], [0.59, 10.04, 4.6], [7.46, 5.89, 6.97], [5.87, 4.72, 9.98], [5.37, 9.75, 9.16], [0.69, 7.07, 6.21], [6.75, 8.69, 0.62], [2.77, 3.64, 3.84], [9.37, 6.62, 4.8], [7.49, 1.66, 4.02], [8.55, 1.99, 10.01], [5.01, 0.81, 6.93], [2.69, 10.03, 8.82], [0.6, 7.7, 3.54], [2.99, 6.36, 2.5], [9.73, 3.88, 0.54], [8.45, 4.25, 8.52], [0.92, 5.25, 4.24], [4.17, 1.52, 4.64], [0.07, 9.75, 1.95], [4.33, 2.53, 2.09], [1.09, 8.09, 8.94]], "Si": [[10.35, 10.57, 5.73], [0.91, 9.24, 3.21], [7.84, 1.83, 0.72], [4.22, 2.82, 3.65], [10.55, 2.63, 6.62], [0.23, 6.69, 4.74], [7.98, 6.98, 8.01], [8.5, 4.51, 1.4], [6.48, 6.01, 10.61], [3.94, 10.04, 9.87], [3.98, 9.51, 3.3], [4.79, 0.26, 5.46], [3.29, 5.72, 7.5], [8.25, 5.83, 3.97], [4.76, 3.75, 9.29], [0.52, 3.29, 0.67], [8.09, 4.34, 6.89]]}}, "density": {"method": "The volume that VASP's r²SCAN+rVV10 gave after the learned potential's quench.", "known_error": "It was 4% from the measured density (root mean square) in 45 oxide glasses and dense films.", "g_per_cm3": 2.58}, "thermal_conductivity": {"method": "Calculated by the harmonic theory of Allen and Feldman, in r²SCAN+rVV10 without spin, by our plane-wave PAW DFT code. That relaxed the cell's atoms again at its volume, to 0.003 eV/Å, and found its force constants by perturbation theory, at 500 eV and Γ. They were interpolated to 4×4×4 wavevectors, with the long-ranged forces of the Born charges. A mode's diffusivity sums its couplings to the others by the heat flux, and we gave that sum's delta function a Gaussian's standard deviation of 1.6 meV, which is four spacings of the lower half of the modes. The modes have Bose–Einstein statistics, and the structure is frozen at every temperature. Anharmonicity, the long free paths of sound waves, any electrons' heat and a film's interfaces are left out.", "known_error": "It usually reads low, and it failed its check on films. For about 55 bulk oxide glasses at room temperature, it gave a median 0.8 of the measured value, and 0.65 to 1.1 for eight in ten. About a quarter of those were measured as diffusivities, which we multiplied by our own heat capacities. For 19 oxide and nitride films the median was 0.8 too, but that range was 0.5 to 1.6, and it predicted the changes between one laboratory's films no better than assuming none. In–Zn and In–Ga–Zn oxides read 0.45 to 0.75, and no oxide of Hf or Zr could be checked. Other temperatures are nearly unchecked, and the cold values can be much lower still, as Si₃N₄'s was at 100 K.", "at_300_k_w_per_m_k": 1.04, "along_x_y_and_z_at_300_k_w_per_m_k": [1.02, 1.05, 1.05], "by_temperature_w_per_m_k": {"100 K": 0.46, "150 K": 0.678, "200 K": 0.837, "250 K": 0.952, "300 K": 1.04, "400 K": 1.15, "500 K": 1.22, "600 K": 1.27}}, "dielectric_response": {"method": "Perturbation theory in r²SCAN+rVV10 by our DFT code, on a shifted 2×2×2 mesh, with the ions' part from the harmonic modes at Γ. One soft mode can dominate that part in a cell.", "known_error": "These weren't themselves checked against measurements. In 356 oxide cells both constants were a median 2% above those of a method in VASP, whose static constant erred by about 25% against measured oxides. That one was 1.6 to 1.8 times too high for five of nine films with much La or Zr, and only 0.4 to 0.6 of the four highest measured constants, those of Nb₂O₅, SrTa₂O₆, LaLuO₃ and a bismuth borate.", "electronic_dielectric_constant": 2.41, "static_dielectric_constant": 5.81, "mean_born_charges_e": {"Al": 2.7, "O": -1.68, "Si": 3.17}}, "run_times": ["r²SCAN+rVV10 relaxation, perturbation theory with a field and Allen–Feldman sums in our DFT code (96 atoms): 343 s on 16 vCPUs (AMD EPYC)."]}